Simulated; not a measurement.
{"formula": "KGdTe4", "space_group": "P4/nbm", "property": "band gap and magnetic moments under pressure", "method": {"name": "r²SCAN+rVV10, from cells of slightly less and more volume with the shape and atoms relaxed, at 0 K", "program": "dft", "known_error": "In our tests of r²SCAN on nine mostly stiff crystals without moments, the gap's dE/d ln V was on average 1.0 eV from the measured one and its dE/dP 7 meV per GPa, though a soft crystal's error per GPa can be many times that, and those tests say nothing of a magnet's slopes."}, "notes": ["The slopes leave out spin–orbit coupling, which can change them.", "The remaining notes are on the crystal's structure and ground state.", "r²SCAN+rVV10 can choose the wrong magnetic order, or give one to a crystal that really has none."], "caution": "Some of these results are doubtful; see the notes after them.", "values": {"gap_slope_with_pressure_meV_per_GPa": -19.2, "gap_slope_with_log_volume_eV": 0.54, "least_direct_gap_slope_with_log_volume_eV": 1.13, "log_moment_slope_with_log_volume": 0.01, "hydrostatic_bulk_modulus_GPa": 27.9}, "structure": {"origin_choice": 2, "cell": {"a": 6.85, "c": 8.642}, "sites": [["K", "2a", 0.25, 0.25, 0], ["Gd", "2b", 0.25, 0.25, 0.5], ["Te", "8m", 0.1056, 0.8944, 0.7147]], "relaxed_in": "r²SCAN+rVV10", "starting_structure": "a measured one from the Crystallography Open Database"}, "ground_state": {"method": "r²SCAN+rVV10", "program": "dft", "energy_above_hull_meV_per_atom": 0, "band_gap_eV": 0.45, "band_gap_with_spin_orbit_eV": 0.4, "magnetic_order": "antiferromagnetic"}, "notes_on_the_results": {"notes": ["With 2% less and more volume (steps of 0.02 in ln V), and the shape and atoms relaxed, in the same magnetic order, the pressure changes by +0.59 and −0.53 GPa, which is a bulk modulus of 27.9 GPa. Each 1% of volume changes a by 0.19% and c by 0.61%.", "The r²SCAN+rVV10 gap changes by −10 meV when squeezed and by +11 meV when stretched, so dE/d ln V is 0.54 eV and dE/dP is −19.2 meV per GPa.", "The least direct gap changes by −22 meV when squeezed and by +23 meV when stretched, so its dE/d ln V is 1.13 eV and its dE/dP is −40.3 meV per GPa.", "The integral of the spin density's size, which is 1.22 μB per atom, changes by −0.01% when squeezed and by +0.01% when stretched, so d ln m/d ln V is 0.01.", "A slope of under 1 eV in the volume is within the method's error, so even its sign is unsure.", "The remaining notes are on the crystal's structure and ground state.", "In r²SCAN+rVV10, a gap as narrow as this crystal's is often half the real one, or less."]}, "run_times": {"this_property": ["r²SCAN+rVV10 relaxation in a fixed cell, 6 runs (24 atoms, 75 k-points, spin-polarised): from 31 s (1 step) to 67 s (3 steps) on 16 vCPUs (AMD EPYC), summing to 5.5 min.", "r²SCAN+rVV10 single point with band energies, 3 runs (24 atoms, 75 k-points, bands at 38 k-points, spin-polarised): 59 to 71 s each on 16 vCPUs (AMD EPYC), summing to 3.2 min.", "Together these used 2.3 vCPU-hours."]}}